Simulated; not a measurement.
{"formula": "VNi3Al2", "space_group": "P4/mmm", "property": "relaxed structure and formation energy", "method": {"name": "r²SCAN", "program": "dft", "known_error": "On magnetic metals in our tests, it missed measured formation enthalpies by 0.08 eV per atom and volumes by 2% on average."}, "notes": ["A learned potential took the relaxation's first steps, and DFT finished it. No distortion of lower symmetry was looked for, except any that an order of spins or orbitals brings, so the crystal may be unstable against one.", "The hull is built from a list of measured and predicted phases of these elements, in the same method. Most of those were relaxed by a learned potential and then loosely by DFT, which in a few left the potential's cell as it was.", "In our tests the cohesive energies of 22 transition metals missed by 0.4 eV per atom on average, and a compound carries its elements' errors in proportion.", "The states at the Fermi level are averaged over about 0.1 eV.", "A label such as Ni1 counts that element's sites, in the structure's order.", "The formation energy is relative to bcc V, ferromagnetic fcc Ni and fcc Al.", "Our list of phases has no other structure of this formula, so none was compared.", "r²SCAN can give a metal moments that are too large, or that the real one lacks, and can choose the wrong order."], "caution": "Some of these results are doubtful; see the notes after them.", "values": {"formation_energy_eV_per_atom": -0.487, "energy_above_hull_meV_per_atom": 31, "cohesive_energy_eV_per_atom": 4.79, "band_gap_eV": 0.0, "states_at_fermi_level_per_eV_per_atom": 0.51, "unenhanced_sommerfeld_coefficient_mJ_per_K2_per_mol_of_atoms": 1.19, "density_g_per_cm3": 6.53, "volume_Å3_per_atom": 11.9, "magnetic_order": "antiferromagnetic", "kind_of_order_is_decided_in_this_method": false, "net_moment_μB_per_formula_unit": 0.0, "dimensions_of_bonding": 3, "is_polar": false, "nearest_neighbours_Å": {"Ni–Al": 2.46, "V–Ni": 2.56}, "neighbours": {"V": "8 Ni at 2.56 Å and 4 V at 2.79 Å", "Ni1": "8 Al at 2.47 Å and 4 Ni at 2.79 Å", "Ni2": "4 Al at 2.46 Å, 4 V at 2.56 Å and 4 Ni at 2.79 Å", "Al": "8 Ni (4 at 2.46 and 4 at 2.47 Å) and 4 Al at 2.79 Å"}, "shortest_distances_of_other_pairs_Å": {"V–Al": 3.11}, "lowest_mixture_of_other_formulas": [{"formula": "NiAl", "space_group": "Pm-3m", "share_of_atoms": 0.667, "formation_energy_eV_per_atom": -0.676, "structure_is_from": "the Materials Project"}, {"formula": "V3Ni2", "space_group": "P2/m", "share_of_atoms": 0.208, "formation_energy_eV_per_atom": -0.192, "structure_is_from": "the Materials Project"}, {"formula": "VNi2", "space_group": "Immm", "share_of_atoms": 0.125, "formation_energy_eV_per_atom": -0.226, "structure_is_from": "the Materials Project"}], "energy_above_that_mixture_meV_per_atom": 31}, "structure": {"cell": {"a": 2.787, "c": 9.198}, "sites": [["V", "1a", 0, 0, 0], ["Ni", "1d", 0.5, 0.5, 0.5], ["Ni", "2h", 0.5, 0.5, 0.1775], ["Al", "2g", 0, 0, 0.3377]], "relaxed_in": "r²SCAN", "before_relaxation": {"source": "a calculated one from the Alexandria database", "space_group": "P4/mmm", "cell": {"a": 2.729, "c": 9.733}, "sites": [["V", "1a", 0, 0, 0], ["Ni", "1d", 0.5, 0.5, 0.5], ["Ni", "2h", 0.5, 0.5, 0.1758], ["Al", "2g", 0, 0, 0.3365]]}}, "notes_on_the_results": {"notes": ["The magnetic order is undecided, since the lowest states are too close to rank with confidence."]}, "run_times": {"relaxation_and_ground_state": ["The learned potential PET-OMat, first guess at the structure, which DFT may not use (6 atoms): 8 s on 4 vCPUs (AMD EPYC).", "r²SCAN single point, 15 runs: from 6 s (6 atoms, 588 k-points, light settings) to 98 s (12 atoms, 392 k-points, spin-polarised, light settings) on 4 vCPUs, summing to 6.9 min.", "r²SCAN single point, 6 runs (spin-polarised): from 8 s (12 atoms, 400 k-points, light settings) to 49 s (12 atoms, 648 k-points) on 16 vCPUs (AMD EPYC), summing to 2.7 min.", "r²SCAN relaxation, 2 runs (6 atoms, 512 k-points, spin-polarised): 59 s (2 steps) and 2.4 min (9 steps) on 4 vCPUs.", "r²SCAN relaxation (12 atoms, 256 k-points, spin-polarised, 10 steps): 4.5 min on 16 vCPUs (AMD EPYC).", "r²SCAN single point with band energies (12 atoms, 648 k-points, bands at 181 k-points, spin-polarised): 62 s on 16 vCPUs (Intel Xeon).", "Together these used 2.9 vCPU-hours."]}}